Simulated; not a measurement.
{"formula": "PtGaAl", "space_group": "F-43m", "property": "plasma frequency and Fermi velocity", "method": {"name": "r²SCAN", "program": "The DFT code and BoltzTraP2 26.3.1", "known_error": "In our tests on 28 metals, its plasma frequencies missed the measured ones by 13% in the median and were mostly too high, most of all in the magnets Fe and FeSn, at 1.7 and 2.6 times the measured."}, "notes": ["BoltzTraP2 interpolated the bands from 145 irreducible k-points. The sums over the Fermi surface are at 300 K, without spin–orbit coupling. The plasma frequency is Drude's, unscreened. All electrons are taken to have one mean free path λ, which isn't calculated. Correlations that make electrons heavier are left out."], "values": {"plasma_frequency_eV": 8.39, "rms_fermi_velocity_1e5_m_per_s": 11.3, "resistivity_times_mean_free_path_1e-16_ohm_m2": 8.15}, "structure": {"cell": {"a": 5.914}, "sites": [["Pt", "4a", 0, 0, 0], ["Ga", "4c", 0.25, 0.25, 0.25], ["Al", "4d", 0.75, 0.75, 0.75]], "relaxed_in": "r²SCAN", "starting_structure": "a calculated one from the Alexandria database"}, "ground_state": {"method": "r²SCAN", "program": "dft", "energy_above_hull_meV_per_atom": 8, "magnetic_order": "none"}, "notes_on_the_results": {"notes": ["On their own k-mesh, these sums have 0.36 states per eV and atom at the Fermi level."]}, "run_times": {"this_property": ["r²SCAN single point with band energies, 3 runs (3 atoms, 1,024 k-points): from 6 s (bands at 56 k-points) to 10 s (bands at 320 k-points) on 4 vCPUs (AMD EPYC), summing to 23 s.", "BoltzTraP2, band interpolation and Boltzmann transport, 2 runs (3 atoms, 3 bands): 8 s (56 irreducible k-points) and 9 s (145 irreducible k-points) on 4 vCPUs (AMD EPYC).", "Together these used 2.7 vCPU-minutes."]}}